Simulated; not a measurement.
{"title": "A matched pair for the selective deposition of HfO₂: HfCp(NMe₂)₃, with no inhibitor, on Cu(111) and on SnO₂", "precursor": "HfCp(NMe₂)₃ [(cyclopentadienyl)tris(dimethylamido)hafnium]", "series": ["Selective deposition: each precursor, with no inhibitor, on two surfaces. The first is bare Cu(111), and the second is hydroxylated rutile SnO₂(110), with 4.7 terminal OH and 4.7 bridging OH per nm²", "Selective deposition: HfCp(NMe₂)₃ [(cyclopentadienyl)tris(dimethylamido)hafnium], with no inhibitor, on two surfaces. The first is bare Cu(111), and the second is each member in turn"], "method": "Plane-wave PAW DFT, on periodic slabs. Learned potentials quenched any glass and proposed the poses and paths, and r²SCAN+rVV10 refined the lowest, so it gives the structures, bond lengths and charges. The other functionals' energies are single points on those structures, with hybrids only where the slab has a gap. A lower pose or path may exist, and only a few sorts of first reaction were searched.", "known_errors": "Such calculations failed our test of whether they predict a measured selectivity. A kinetic rule, which we fixed beforehand, turned their energies into a call of growth on one surface, on the other, or with no selectivity. It was right for 22 of 50 published cases (44%), where always saying “no selectivity” is right for 25. Of the 25 selective cases it got 6 and had 3 backwards, and it called 9 of the other 25 selective. Where all the functionals agreed it was right for 19 of 38. On 24 further cases it got 11, as does that same guess. This tests the slabs, the energies and that rule together, and says nothing of any one energy's accuracy. The simpler comparisons of rates that are given here weren't tested themselves, and neither they nor the methods' agreement should be read as a forecast of whether or where a film grows. Each surface is one small, ideal patch, which is taken to stay as it is. A rate is that of the most reactive site that was found, however scarce, so a face with few such sites can seem as reactive as one with many. Steps, grain boundaries, dirt, later reactions, the precursor's decomposition in the gas and the growth of nuclei are left out, so a ratio of first steps' rates isn't a film's selectivity. This method's transition states missed our check against measurements: r²SCAN+rVV10 put 18 of 19, mostly of small molecules on silicon and metals, lower against the gas than experiments do, and was off by 0.38 eV on average (76% of their mean size, or 3.7 decades in a rate at 250 °C), and rev-vdW-DF2 by 0.30 eV (59%). A second check judged r²SCAN+rVV10's mean errors by pass marks that we fixed beforehand. Its measurements are mostly of small molecules, and its desorptions mostly of weakly bound ones, near 200 K. The 55 free-energy barriers to desorption from metals were 22% off, mostly too high, which passes, but is no better than guessing one value for all (rev-vdW-DF2 was 30% off, mostly too low, and misses). Without Au and Ag r²SCAN+rVV10's error is 32%, which would miss. The 31 on bare oxides and graphite were 18% off, which passes (rev-vdW-DF2 was 29% off, and misses). The 20 prefactors of desorption were 1.5 decades off, mostly too high, which only just passes, but is no better than guessing one value for all. The 16 free-energy barriers to a first reaction on metals were 26% off, mostly too low, which misses (rev-vdW-DF2 was 26% off, mostly too low, and misses). The 14 free-energy barriers to a layer's decomposition on metals were 51% off, mostly too high, which misses, and is no better than guessing one value for all (rev-vdW-DF2 was 50% off, and misses). The worst was four times too high, in a perfect layer that left its fragments no free site, and 3 more layers gave no value. The 10 chances that a precursor reacts at a collision were 4.2 decades off, too high in 8, which misses, and is no better than guessing one value for all (rev-vdW-DF2 was 4.0 decades off, too high in 8, and misses). About half of those references are our estimates from the dose that saturates a face, whereas the calculation is for its best site. The 12 chances that H₂ or CH₄ reacts at a collision with a metal were 1.6 decades off, too high in 12, which passes (rev-vdW-DF2 was 1.0 decades off, too high in 10, and passes). The 43 full layers' densities were 27% off, which misses. On metals the outcome was right for 42 of 43 molecules that react on heating, and 18 of 27 that leave whole, which misses. Another 5 of its slowest cases hadn't ended. No rate was checked for a precursor of Mo, Ru or Hf, on a native oxide, or for any precursor on a layer.", "definitions": "Energies are electronic ones, in eV, with no zero-point term. A binding energy, a top and a reaction energy count from the surface and the molecule apart, and are negative where they lie lower. A reaction's top is its highest saddle, or what stands in for one, and its products may lie higher still. Its barrier is that top above the whole molecule's bound state, as it's given. No barrier was searched between that state and the gas or a path's start, so the desorption barrier is taken as the binding's size. A reaction's values are those of the site where its path was followed, and its product may lie lower at another. A table of the fastest reaction's rates takes each method's own fastest at each temperature. A star marks what is bound to the surface, and ·H a molecule or ligand that has taken up a hydrogen.", "rates": {"about": "Rates are by transition-state theory, from each named method's energies on r²SCAN+rVV10's structures, with a value for each temperature. The spread is the range of the methods' logarithms. rev-vdW-DF2 and optB88-vdW are close kin, so their agreement shows little. Gases are ideal, with their translation, rigid rotation, symmetry number and spin. Calculated vibrations are r²SCAN+rVV10's harmonic ones, of the whole molecule and of the surface's light atoms that it engages. A small imaginary one counts as real, and any under 50 cm⁻¹ is raised to that. Estimated vibrations come from a rule of ours, which turns a gas's rigid motions into soft vibrations and is fitted to calculated ones, so their prefactors are only typical ones. On 919 calculated states, most of them outside that fit, it misses the free energy's thermal part by 12% on average (about 13-fold in a rate at 280 °C), and by far more with bulky ligands, so it's shifted to match a like calculated state where there is one. Every site is taken to cover 0.2 nm², to match the calculated one, to ignore its neighbours and to trap each molecule that strikes it while it's empty. Desorption follows from that by detailed balance. “At once” marks a constant over kT/h, about 10¹³ s⁻¹, where this theory fails and no spread is given. A reaction's rate is how fast an unreacted site is converted for good, if that were its only reaction. A product can fall back until its by-product leaves, or until a further step uses it up, which is assumed to take a second. Only the time that a site spends unreacted is counted, so a rate can exceed that step's. A reaction with no barrier, whose product lies below the bound molecule, is taken straight from the gas, with no wait as that molecule, so its rate is an upper limit. An H atom that splits off an arriving molecule on a metal is assumed not to return. The rate includes the wait for a molecule, so it can't exceed the collisions, and methods that all reach that limit may still differ on the barrier. Tunnelling, other conformers and a weakly bound molecule's free gliding are left out, so the spread isn't the whole error. These are single steps on an ideal face, and not rates of growth.", "celsius": [150, 250, 350], "pressures_Pa": {"precursor": 10}}, "surfaces": {"Cu(111)": {"is": "bare Cu(111)", "work_function_eV": {"r²SCAN+rVV10": 4.93}}, "SnO₂": {"is": "hydroxylated rutile SnO₂(110), with 4.7 terminal OH and 4.7 bridging OH per nm²", "note": "Binding on this face changes with the number of layers. On the bare slab, split water is bound about 0.1 eV (6%) more weakly than with five or six.", "slab's_band_edges_from_the_vacuum_eV": {"r²SCAN+rVV10": {"highest_filled": -7.49, "lowest_empty": -5.2}, "HSE06-D3(BJ)": {"highest_filled": -8.39, "lowest_empty": -5.0}}}}, "precursor_on_the_clean_surfaces": {"Cu(111)": {"cell": "0.88 nm², 64 atoms before the gas, 4×4 k-points and 510 eV", "doubts": ["Some of these results are doubtful; see the notes after them."], "whole_molecule": {"held_by": "3 bonds between its N and the face's Cu and 3 bonds between its Hf and the face's Cu", "shortest_distances_Å": {"its N to the face's Cu": 2.24, "its Hf to the face's Cu": 3.09}, "its_most_stretched_bond": "Hf–N, by 4%", "bader_charge_of_the_bound_molecule_e": 0.0, "binding_energy_eV": {"r²SCAN+rVV10": -1.37, "rev-vdW-DF2": -0.8, "optB88-vdW": -1.01, "spread": "0.57 eV (42%)"}, "vibrations": "calculated", "desorption": {"log10_prefactor_per_second_at_250_C": 21.4, "log10_rate_constant_per_second": {"r²SCAN+rVV10": [5.9, 8.9, 10.8], "rev-vdW-DF2": [12.6, "at once", "at once"], "optB88-vdW": [10.1, 12.3, "at once"], "spread": [6.7, null, null]}}}, "fastest_reaction_by_r²SCAN+rVV10_at_250_C": {"equation": "HfCp(NMe₂)₃ → C₁₁H₂₂HfN₃* + H*, by C–H scission", "doubts": ["Some of these results are doubtful; see the notes after them."], "sort": "scission of one of its C–H bonds", "lengths_at_its_top_Å": {"C–H, parting": 1.83}, "bader_charge_of_the_gas's_atoms_at_its_end_e": 0.03, "barrier_eV": {"r²SCAN+rVV10": 0.72, "rev-vdW-DF2": 0.46, "optB88-vdW": 0.47, "spread": "0.26 eV (36%)"}, "top_eV": {"r²SCAN+rVV10": -0.64, "rev-vdW-DF2": -0.34, "optB88-vdW": -0.53, "spread": "0.30 eV (47%)"}, "reaction_energy_eV": {"r²SCAN+rVV10": -0.87, "rev-vdW-DF2": -0.5, "optB88-vdW": -0.7, "spread": "0.37 eV (43%)"}, "vibrations": "calculated", "log10_prefactor_per_second_at_250_C": 15.0, "notes_on_the_results": {"doubts": ["By r²SCAN+rVV10 at 250 °C its H could return within a second, so its rate holds only if that H is carried off."]}}, "log10_rate_of_the_fastest_reaction_per_site_per_second": {"r²SCAN+rVV10": [4.1, 3.9, 3.3], "rev-vdW-DF2": [2.5, 1.6, 0.9], "optB88-vdW": [4.0, 3.3, 2.5], "spread": [1.6, 2.3, 2.4]}, "other_reactions": [{"equation": "HfCp(NMe₂)₃ → Hf(C₅H₅)(NMe₂)₂* + NMe₂*", "doubts": ["Some of these results are doubtful; see the notes after them."], "r²SCAN+rVV10": {"top_eV": -0.77, "reaction_energy_eV": -1.3}, "notes_on_the_results": {"doubts": ["At 250 °C its product mostly falls back.", "On its path the molecule comes near its periodic image, so the values include that contact."]}}, {"equation": "HfCp(NMe₂)₃ → Hf(NMe₂)₃* + C₅H₅*", "doubts": ["Some of these results are doubtful; see the notes after them."], "r²SCAN+rVV10": {"top_eV": -0.23, "reaction_energy_eV": -1.75}, "notes_on_the_results": {"doubts": ["Another proposed path, which might be lower, came to nothing in DFT.", "On its path the molecule comes near its periodic image, so the values include that contact.", "Its reaction energy is that of a lower form of the product, to which no way was calculated."]}}], "notes_on_the_results": {"doubts": ["The bound molecule comes within 2.3 Å of its periodic image, so its energy includes that contact."]}}, "SnO₂": {"cell": "1.29 nm², 180 atoms before the gas, 1×1 k-points and 540 eV", "doubts": ["Some of these results are doubtful; see the notes after them."], "whole_molecule": {"held_by": "1 hydrogen bond between its N and the face's H", "shortest_distances_Å": {"its N to the face's H": 2.04}, "bader_charge_of_the_bound_molecule_e": 0.11, "binding_energy_eV": {"r²SCAN+rVV10": -0.95, "rev-vdW-DF2": -0.84, "optB88-vdW": -1.16, "HSE06-D3(BJ)": -1.01, "spread": "0.32 eV (34%)"}, "vibrations": "calculated", "desorption": {"log10_prefactor_per_second_at_250_C": 19.0, "log10_rate_constant_per_second": {"r²SCAN+rVV10": [8.9, 10.9, 12.2], "rev-vdW-DF2": [10.3, 12.0, 13.1], "optB88-vdW": [6.5, 8.9, 10.5], "HSE06-D3(BJ)": [8.3, 10.4, 11.8], "spread": [3.8, 3.1, 2.6]}}}, "fastest_reaction_by_r²SCAN+rVV10_at_250_C": {"equation": "O–H* + HfCp(NMe₂)₃ → O–Hf(C₅H₅)(NMe₂)₂* + HNMe₂", "doubts": ["Some of these results are doubtful; see the notes after them."], "sort": "exchange of its NMe₂ with the face's O–H", "reaction_energy_with_the_by_product_in_the_gas_eV": {"r²SCAN+rVV10": -1.07, "rev-vdW-DF2": -0.92, "optB88-vdW": -1.18, "HSE06-D3(BJ)": -1.27, "spread": "0.35 eV (33%)"}, "the_same_with_the_product_settled_to_a_lower_form_which_the_rates_do_not_use_eV": {"r²SCAN+rVV10": -1.33, "rev-vdW-DF2": -1.2, "optB88-vdW": -1.45, "HSE06-D3(BJ)": -1.47, "spread": "0.27 eV (20%)"}, "desorption_barrier_of_the_by_product_eV": {"r²SCAN+rVV10": 0.66, "rev-vdW-DF2": 0.5, "optB88-vdW": 0.64, "HSE06-D3(BJ)": 0.47, "spread": "0.19 eV (29%)"}, "vibrations": "calculated", "notes_on_the_results": {"doubts": ["No barrier was found on the path to its product, so its rate is an upper limit."]}}, "log10_rate_of_the_fastest_reaction_per_site_per_second": {"r²SCAN+rVV10": [4.1, 4.1, 4.0], "rev-vdW-DF2": [4.1, 4.1, 4.0], "optB88-vdW": [4.1, 4.1, 4.0], "HSE06-D3(BJ)": [4.1, 4.1, 4.0], "spread": [0.0, 0.0, 0.0]}, "other_reactions": [{"equation": "O–H* + HfCp(NMe₂)₃ → O–Hf(NMe₂)₃* + CpH, with further changes of bonds", "doubts": ["Some of these results are doubtful; see the notes after them."], "r²SCAN+rVV10": {"reaction_energy_with_the_by_product_in_the_gas_eV": -1.58}, "notes_on_the_results": {"doubts": ["Another proposed path, which might be lower, came to nothing in DFT.", "Bonds other than its own changed too, and the energies include that."]}}], "notes_on_the_results": {"doubts": ["In r²SCAN+rVV10 the bound molecule closes the slab's gap, so part of an electron has probably moved between them, and the binding may depend more than usual on the cell and the functional."]}}}, "comparison": {"about": "These are calculated steps on ideal slabs, and no forecast of whether or where a film grows, even where the methods agree. A rule that we built on such steps called 22 of 50 published cases of selective deposition rightly (44%), where always saying “no selectivity” gets 25. What follows comes from the same states as the rates above. The precursor's uptake is how often an empty site gains it for at least a second. Where the bound molecule stays that long, every collision is assumed to count, less any that a calculated saddle before that state turns back. Otherwise it's the collisions times the chance of its likeliest reaction that leaves its central atom there. It has a range where a product can fall back or carry that atom off, or where the whole molecule, if it ignored its neighbours, would fill most sites but leaves within a second, as the further step that uses that state up takes a second or no time. Where r²SCAN+rVV10 has a by-product leave within that second, its calculated exit is the further step, and gives no range.", "log10_of_the_precursor's_uptake_on_Cu(111)_over_that_on_SnO₂": {"r²SCAN+rVV10": [0.0, -0.1, -0.8], "rev-vdW-DF2": [-1.6, -2.5, -3.1], "optB88-vdW": [-0.1, -0.8, -1.6], "spread": [1.6, 2.4, 2.3]}, "at_250_C": "By r²SCAN+rVV10, on Cu(111) the precursor is taken up by reacting (HfCp(NMe₂)₃ → C₁₁H₂₂HfN₃* + H*, by C–H scission), at about 10^4 s⁻¹. On Cu(111) that holds only if the H that it loses doesn't return, which is unlikely unless it reacts further, as the step is uphill in free energy even with that H gone as H₂. On SnO₂ the precursor is taken up by reacting (O–H* + HfCp(NMe₂)₃ → O–Hf(C₅H₅)(NMe₂)₂* + HNMe₂), at about 10^4 s⁻¹. On SnO₂ DFT didn't search for a barrier on the way to that path's start, so the rate may be too high. Its calculated uptake is within tenfold on the two by r²SCAN+rVV10 and optB88-vdW, but at least tenfold faster on SnO₂ by rev-vdW-DF2. It's over 1 s⁻¹ on both by all 3 methods."}, "run_times": {"about": "Measured hours of all the calculations that this pair draws on, most of which other records share. A card is a GPU.", "programs": ["dft", "dft", "PET-MAD-S 1.6.0", "dft-python", "simple-dftd3 1.7"], "r²SCAN+rVV10": {"core_hours": 1368.46}, "rev-vdW-DF2": {"core_hours": 64.36}, "optB88-vdW": {"core_hours": 53.07}, "HSE06-D3(BJ)": {"core_hours": 63.56}, "searches, and other runs": {"core_hours": 278.24, "card_hours": 0.13}}}